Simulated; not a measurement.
{"formula": "BiTa7O19", "space_group": "P-6c2", "property": "point defect", "of": {"defect": "Ni on Ta's site", "site": ["Ta", "2c", "1/3", "2/3", 0]}, "method": {"name": "r²SCAN supercell at one k-point, searched from several starting structures in PBEsol, relaxed in VASP, given its energies by single points in our DFT code, corrected for its size, and set against HSE06's band edges", "program": "VASP 6.6.1 for the supercells' structures, with our DFT code for their energies, our DFT code for the band edges and the permittivity, and pydefect 0.10.1 for the correction", "known_error": "Twenty-nine levels of Ti to Cu, nearly all in tetrahedral semiconductors, were 0.2 eV from measured ones on average, but both in gaps of over 3.5 eV were 0.8 too high; formation energies were 0.5 eV off for Schottky and Frenkel pairs, nearly all in halides, and a like calculation of neutral oxygen vacancies was 0.8 eV off. All those tests but the oxygen vacancies' had VASP's energies for the supercells, and not our DFT code's. The cells weren't relaxed again in our DFT code, which would usually change the energies only slightly. A capture's relaxation and emission peak are more sensitive to that."}, "notes": ["The remaining notes are on the crystal's structure and ground state.", "With spin–orbit coupling a gap in r²SCAN is usually too narrow, so it needn't be nearer the real one than the gap without."], "caution": "Some of these results are doubtful; see the notes after them.", "structure": {"cell": {"a": 6.226, "c": 20.055}, "sites": [["Bi", "2a", 0, 0, 0], ["Ta", "2c", "1/3", "2/3", 0], ["Ta", "12l", 0.0266, 0.3341, 0.1564], ["O", "4g", 0, 0, 0.134], ["O", "4h", "1/3", "2/3", 0.1669], ["O", "6k", 0.0437, 0.2922, 0.25], ["O", "12l", 0.0991, 0.3832, 0.0571], ["O", "12l", 0.4209, 0.0875, 0.6537]], "relaxed_in": "r²SCAN", "starting_structure": "a measured one from the Crystallography Open Database"}, "values": {"host_band_gap_eV": 4.42, "stable_charges": [2, -1, -2, -3], "further_charges_may_be_stable": true, "transition_levels": [{"charges": "+2/-1", "above_valence_band_eV": 1.03, "below_conduction_band_eV": 3.39}, {"charges": "-1/-2", "above_valence_band_eV": 1.38, "below_conduction_band_eV": 3.03}, {"charges": "-2/-3", "above_valence_band_eV": 1.51, "below_conduction_band_eV": 2.91}], "formation_energy_with_fermi_level_at_valence_band_top_eV": {"+2": 1.86, "+1": 2.9, "-1": 4.94, "-2": 6.32, "-3": 7.83}, "formation_energy_with_fermi_level_in_mid_gap_eV": 1.2, "growth_for_these_energies": {"favours_the_defect": "most", "chemical_potentials_from_elements_at_0_K_eV": {"Ni": -1.43, "Ta": -8.11}, "in_equilibrium_with": ["O₂ gas at 1000 K and 1 bar", "solid BiTaO₄ from the Materials Project", "solid NiTa₂O₆ from the Materials Project"]}, "unpaired_electrons": {"+2": 1, "-1": 0, "-2": 1, "-3": 2}, "capture_of_a_carrier": {"charge_before": -2, "captures": "electron", "zero_phonon_line_eV": 2.91, "relaxation_energy_eV": 0.93, "mean_phonon_energy_meV": 74, "huang_rhys_factor": 12.7, "classical_barrier_to_nonradiative_capture_eV": 1.04, "emission_peak_if_radiative_eV": 1.97, "emission_width_at_300_K_eV": 0.65}}, "ground_state": {"method": "r²SCAN", "program": "our DFT code", "energy_above_hull_meV_per_atom": 0, "magnetic_order": "none"}, "notes_on_the_results": {"notes": ["Charges from +3 to −4 were calculated, in a supercell of 162 atoms whose images lie 10.8 Å apart. There, at one mean-value k-point, away from Γ, VASP relaxed 39 defect structures with PBEsol, and then, with r²SCAN, the best at each charge that the defect held. A relaxation stops, often at its first step in the second functional, once it is predicted to gain under 4 meV more in the first or 8 meV in the second, and that gain is counted. One that runs out of steps may have up to 50 meV left. The size correction (after Kumagai and Oba) uses a static permittivity of 40 to 75 by axis. Of two sites it is on the one that is lowest at a charge of −3, by 0.39 eV in PBEsol. Its other charges were started only there, and on another site its levels may differ.", "Aligned by the mean electrostatic potential, HSE06's valence-band top lies 0.55 eV below r²SCAN's, and its conduction-band bottom 0.30 eV above r²SCAN's, whose gap is 3.57 eV with the supercell's settings. These values leave out spin–orbit coupling, which narrows the ground state's gap by 0.31 eV. Unless it is said below, a deep level stays put while those edges move, so its depth changes by that edge's shift.", "The formation energies and levels are from single points in our DFT code with r²SCAN, at the same k-point, on the structures that VASP relaxed: the perfect cell's and the defect's at charges of +3, +2, +1, 0, −1, −2 and −3, and also as the trapped hole distorts it. The elements' energies are our DFT code's too, as the chemical potentials are. The structures, the spins, the orbitals that decide which states count and the relaxation that follows a capture are VASP's. So are r²SCAN's own gap and band edges above, and the energy by which the perfect crystal traps a carrier, which therefore compares only roughly with the energies here. Any other structure's energy is VASP's, plus the two codes' difference at the nearest of those charges.", "The level (+2/−1) takes more than one electron at once (negative U), and there the charge +1 lies 0.01 eV higher and 0 lies 0.44 eV higher with its hole self-trapped (and its self-interaction taken out).", "At a charge of −3, with two unpaired electrons and 86% of the atoms' spin on one Ni, it has 6 O at 2.08 Å, where Ta had 6 O at 1.99 Å. At a charge of −2, with one unpaired electron and 76% of the atoms' spin on one Ni, it has 6 O at 1.92 to 2.12 Å, where Ta had 6 O at 1.99 Å. At a charge of −1, it has 6 O at 1.93 Å, where Ta had 6 O at 1.99 Å. At a charge of +2, with one unpaired electron and 84% of the atoms' spin on two O, it has 6 O at 1.83 to 2.00 Å, where Ta had 6 O at 1.99 Å, and lies 0.6 Å off the site, and one O atom has moved 0.9 Å towards the defect's site, and two O have formed a bond of 1.30 Å.", "At a charge of −2 the defect can capture an electron from the conduction-band bottom, which frees 2.91 eV. The atoms then move, by 3.3 amu^½ Å in mass-weighted distance, and give 0.93 eV to phonons, so the emission peaks at 1.97 eV. Of that relaxation, 0.21 eV is the correction for the cell's size, mostly for the ions' polarisation beyond it. The motion and its forces are only those within the cell. By the forces that set off that motion, the phonons' mean energy is 74 meV, and so the Huang–Rhys factor is 13. That makes the band 0.62 eV wide at half its height in the cold, and 0.65 eV at 300 K. The two states' parabolas cross 1.0 eV up, which is the classical barrier to capture without light. Any error in HSE06's gap passes into these energies. Stiff modes rule the phonons' mean energy, so the Huang–Rhys factor is a lower bound. This isn't the light of a transition within Ni's own d or f shells, which wasn't calculated. The electron is taken from its band's edge, though by this method it first traps itself in this crystal, by perhaps 0.20 eV, which would lower the zero-phonon line by as much. In our tests in GaN, this method's emission peaks were 0.15 to 0.9 eV too low.", "Where Ni has a partly filled d or f shell, its levels are less sure, since r²SCAN misplaces such a shell. Not every starting structure settled in the search for a distortion that traps a hole at a charge of −1, so a lower state at a charge of 0 may have been missed.", "These further numbers aren't settled. A state at a charge of +3 isn't counted, since this method can't put a further, loosely held hole on the same footing as the trapped first one. If it is counted, then by r²SCAN's own states, at +3, +2, +1, 0, −1, −2, −3 and −4, without the trapped one, (+3/+2) lies 0.52 eV above the valence-band top.", "With the Fermi level at the valence-band top, the formation energy is 4.35 eV at a charge of 0. By these runs that charge is never stable.", "O₂ is taken as no richer than at 1000 K and 1 bar, and all else is at 0 K. With the Fermi level less than 1.81 eV below the conduction-band bottom its energy is below zero, so it would form until it had pushed the Fermi level back.", "The charge −2 is stable by only 0.06 eV, which is within this method's error, so it may not be stable at all. Only the nearest neighbours are listed, so longer bonds may be left out. In such a compound of Bi and Ta, HSE06's gap may be too wide as well as too narrow, and the levels' depths err with it. The edges' error also passes into the formation energies of charged states, and of those with a shallow or localised carrier.", "The remaining notes are on the crystal's structure and ground state.", "The ground state's band edges weren't searched for again with spin–orbit coupling, so its gap with that may be too wide.", "Without spin–orbit coupling, a wide gap in r²SCAN of an oxide of Bi is typically within about 10% of the measured edge of absorption."]}, "run_times": {"this_property": ["Our DFT code, r²SCAN single point, 10 runs: from 49 s (54 atoms, 32 k-points) to 9.0 min (162 atoms, 1 k-point, spin-polarised, charged cell) on 4 vCPUs, summing to 43 min.", "Our DFT code, HSE06 single point with band energies (54 atoms, 9 k-points, bands at 1 k-point): 3.2 min on 16 vCPUs (AMD EPYC).", "Our DFT code, r²SCAN single point with band energies (54 atoms, 50 k-points, bands at 4 k-points): 45 s on 4 vCPUs (Intel Xeon 6975P-C).", "Our DFT code, r²SCAN DFPT Γ-point phonons, permittivity and Born charges with their ground state (54 atoms, 32 k-points, further k-points of its own for the field's response): 8.1 min on 16 vCPUs (AMD EPYC).", "pydefect, finite-size charge corrections, 61 runs: 2 to 20 s each on 4 vCPUs, summing to 3.5 min.", "Our DFT code, r²SCAN single point with band energies (54 atoms, 50 k-points, bands at 13 k-points): 1.8 min on 4 vCPUs (Intel Xeon).", "Its runs, timed or not, include those on the perfect crystal, and any on an element, but not those behind its hull of competing phases."]}}